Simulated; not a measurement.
{"formula": "SbO2", "space_group": "Pnna", "property": "Seebeck coefficient against doping and temperature", "of": {"carriers": "electrons"}, "method": {"name": "Boltzmann equation at a constant relaxation time, on HSE06's bands with spin–orbit coupling, as our own script fitted them to its levels and r²SCAN's", "program": "The DFT code and BoltzTraP2 26.3.1", "known_error": "In our only tests with gaps over 1 eV in r²SCAN, on three oxides and TiCoSb, whose gaps reach 2.2 eV, it fell short of all 14 measured coefficients, typically by a third. Our checks add no k-points between the lines that a note describes, so a value can occasionally be off by several times what they show, above all where many bands cross near an edge, as in a supercell."}, "notes": ["Each mass is that of one parabolic band with as many electrons and the same conductivity or Seebeck coefficient.", "The values without an axis are for grains of all orientations side by side.", "While one sign of carrier conducts, the coefficient depends on how the relaxation time changes with energy, and not on its length. The second set of values has scattering in proportion to the density of states, which in doped crystals missed measurements by more, nearly always falling short, and sometimes had the wrong sign.", "The highest power factor is sought among the dopings of 10¹⁷ to 10²¹ per cm³ that give the coefficient the carriers' own sign, and leave the Fermi level within 0.5 eV of the gap.", "Doping only moves the Fermi level in the static crystal's bands, which is crude at 10²¹ per cm³. Phonon drag and polarons are left out, and whether the crystal can be so doped or so heated isn't calculated.", "The remaining notes are on the crystal's structure and ground state.", "The gap in r²SCAN is typically 20 to 30% too narrow, by our tests."], "caution": "The crystal's structure or ground state is in some doubt; see the notes after the results.", "values": {"net_doping_per_cm3": [1e+18, 1e+19, 1e+20, 1e+21], "seebeck_coefficient_microvolt_per_K": {"300 K": [-523, -326, -142, -32], "600 K": [-605, -407, -214, -63], "900 K": [-652, -454, -259, -89]}, "seebeck_coefficient_with_scattering_by_density_of_states_microvolt_per_K": {"300 K": [-484, -289, -116, -24], "600 K": [-568, -370, -180, -46], "900 K": [-615, -417, -223, -68]}, "seebeck_coefficient_by_axis_microvolt_per_K": {"a": {"300 K": [-527, -330, -145, -34], "600 K": [-608, -410, -217, -65], "900 K": [-656, -458, -263, -92]}, "b": {"300 K": [-494, -298, -128, -1], "600 K": [-579, -381, -190, -16], "900 K": [-617, -418, -222, -33]}, "c": {"300 K": [-524, -328, -142, -33], "600 K": [-605, -407, -214, -64], "900 K": [-653, -455, -260, -91]}}, "conductivity_over_relaxation_time_1e18_per_ohm_m_s": {"300 K": [0.036, 0.36, 3.5, 29], "600 K": [0.034, 0.34, 3.3, 28], "900 K": [0.032, 0.32, 3.1, 28]}, "conductivity_over_relaxation_time_by_axis_1e18_per_ohm_m_s": {"a": {"300 K": [0.068, 0.68, 6.7, 59], "600 K": [0.066, 0.65, 6.5, 58], "900 K": [0.063, 0.63, 6.2, 57]}, "b": {"300 K": [0.012, 0.12, 0.97, 4.6], "600 K": [0.0093, 0.092, 0.85, 4.3], "900 K": [0.0076, 0.076, 0.71, 3.9]}, "c": {"300 K": [0.028, 0.28, 2.7, 23], "600 K": [0.026, 0.26, 2.6, 22], "900 K": [0.025, 0.25, 2.5, 22]}}, "fermi_level_above_the_conduction_band_bottom_eV": {"300 K": [-0.09, -0.03, 0.05, 0.28], "600 K": [-0.24, -0.12, 0.01, 0.28], "900 K": [-0.41, -0.23, -0.04, 0.27]}, "conductivity_mass_in_electron_masses": {"300 K": [0.78, 0.78, 0.81, 0.98], "600 K": [0.84, 0.84, 0.85, 1.0], "900 K": [0.88, 0.89, 0.9, 1.0]}, "seebeck_mass_in_electron_masses": {"300 K": [1.3, 1.3, 1.2, 1.1], "600 K": [1.2, 1.2, 1.2, 1.1], "900 K": [1.1, 1.1, 1.1, 1.0]}, "highest_power_factor_over_relaxation_time_1e10_W_per_m_K2_s": {"300 K": 7.0, "600 K": 17, "900 K": 27}, "doping_at_that_power_factor_per_cm3": {"300 K": 9e+19, "600 K": 2e+20, "900 K": 4e+20}, "seebeck_coefficient_at_that_power_factor_microvolt_per_K": {"300 K": -151, "600 K": -152, "900 K": -156}, "gap_of_these_bands_eV": 3.29}, "structure": {"cell": {"a": 5.505, "b": 11.863, "c": 4.84}, "sites": [["Sb", "4c", 0.25, 0, 0.2117], ["Sb", "4d", 0.6162, 0.25, 0.25], ["O", "8e", 0.0803, 0.0952, 0.9197], ["O", "8e", 0.139, 0.6906, 0.0029]], "relaxed_in": "r²SCAN", "starting_structure": "a calculated one from the Materials Project"}, "ground_state": {"method": "r²SCAN", "program": "dft", "energy_above_hull_meV_per_atom": 5, "magnetic_order": "none"}, "notes_on_the_results": {"notes": ["The bands are r²SCAN's, corrected by a fit to HSE06's own levels at 38 k-points. Near the edges the fit misses a point that is left out of it by about 5 meV, on average.", "The bands have a gap of 3.29 eV, against a gap of 2.63 eV in r²SCAN with spin–orbit coupling.", "Within 0.3 eV of their bottom, the conduction bands have minima at a point near k = (0, 0.33, 0) (2 valleys). Here k is in the reciprocal axes of the conventional cell. Valleys with a barrier of under 15 meV between them count as one. Where two bands cross, the interpolation can make the crossing look like a valley.", "The sums count the calculated bands' states within 1.2 eV of the band edges, with BoltzTraP2's limit on the Fermi function's argument (fd._FD_XMAX) set to 60. For the second set, our script finds the mean squared velocity at each energy in bins of 0.005 meV, on up to eight randomly shifted k-meshes.", "BoltzTraP2 interpolated the bands from 513 k-points that symmetry leaves distinct, and misses further points near the edges by about 1 meV. The crystal's lattice planes lie up to 11.9 Å apart, so each k-point near a band edge was put on a line of 16 across the zone, at right angles to those planes. As a check, the sums were repeated with lines of half as many, and with a Fourier series that is smoother from one line to the next, each time with other random shifts. That changes the given tables of Seebeck coefficients and conductivities by 2% or less, with a coefficient's size taken as at least 86 μV/K and at most 500.", "The remaining notes are on the crystal's structure and ground state.", "The crystal lies 5 meV per atom above another structure of this formula, a measured one (COD 9005378) in space group C2/c."]}, "run_times": {"this_property": ["r²SCAN+SOC single point with band energies, 6 runs (24 atoms, 32 k-points): from 22 s (bands at 5 k-points) to 79 s (bands at 61 k-points) on 16 vCPUs, summing to 3.8 min.", "Gaussian-process model of a hybrid's correction to the bands, 3 runs: 1 to 2 s each on 4 vCPUs (AMD EPYC), summing to 5 s.", "HSE06+SOC single point with band energies, 5 runs (24 atoms, 18 k-points, bands at 6 k-points, light settings): 1.9 to 2.6 min each on 32 vCPUs (Intel Xeon), summing to 11 min.", "r²SCAN+SOC single point with band energies, 5 runs (24 atoms, 32 k-points): from 50 s to 2.8 min (both of those: bands at 73 k-points) on 16 vCPUs (Intel Xeon), summing to 8.9 min.", "BoltzTraP2, band interpolation and Boltzmann transport, 3 runs (24 atoms, 9 bands): from 18 s (276 irreducible k-points) to 27 s (513 irreducible k-points) on 4 vCPUs (AMD EPYC), summing to 68 s.", "BoltzTraP2, band interpolation and search for valleys (24 atoms, 9 bands, 155 irreducible k-points): 4 s on 4 vCPUs (AMD EPYC).", "Together these used 9.5 vCPU-hours."]}}